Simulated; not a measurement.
{"formula": "Y2MgSe4", "space_group": "Fd-3m", "property": "point defect", "of": {"defect": "interstitial Se"}, "method": {"name": "HSE06 supercell at one k-point, with the atoms held where r²SCAN+rVV10 left them after a search in PBEsol, and corrected for its size", "program": "VASP 6.6.1, with our DFT code for the band gap and the permittivities, and pydefect 0.10.1 for the correction", "known_error": "This sort of defect wasn't checked systematically, but donors' levels deeper than 0.1 eV were 0.3 eV from measured ones on average, and anion vacancies' 0.5 eV."}, "notes": ["Charges from +2 to −2 were calculated, in a supercell of 56 atoms whose images lie 11.6 Å apart. There, at one mean-value k-point, away from Γ, VASP relaxed 16 defect structures with PBEsol, and then, with r²SCAN+rVV10, the best at each charge that the defect held. A relaxation stops, often at its first step in the second functional, once it is predicted to gain under 4 meV more in the first or 8 meV in the second, and that gain is counted. One that runs out of steps may have up to 50 meV left. The size correction (after Kumagai and Oba) uses a static permittivity of 12.1.", "VASP then ran HSE06 on six of the defect's structures and on the perfect cell, with the atoms held. Those are the states that were stable in r²SCAN or might become so, and the hybrid hasn't tested any other charge. The valence-band top is the perfect cell's highest level, moved by r²SCAN's step from its k-point to the true top, and the gap of 2.2 eV is HSE06's by our DFT code.", "Each charge's spin was chosen at a k-point that splits degenerate levels, and in PBEsol unless another came close there, so a higher one may be the true one. Only its likeliest places were calculated, so a lower one may have been missed. Only the nearest neighbours are listed, so longer bonds may be left out.", "The remaining notes are on the crystal's structure and ground state.", "The gap in r²SCAN+rVV10 is typically 20 to 30% too narrow, by our tests."], "caution": "Some of these results are doubtful; see the notes after them.", "structure": {"origin_choice": 2, "cell": {"a": 11.588}, "sites": [["Y", "16c", 0, 0, 0], ["Mg", "8b", 0.375, 0.375, 0.375], ["Se", "32e", 0.2459, 0.2459, 0.2459]], "relaxed_in": "r²SCAN+rVV10", "starting_structure": "a calculated one from the Materials Project"}, "values": {"host_band_gap_eV": 2.17, "stable_charges": [2, 1, 0], "transition_levels": [{"charges": "+2/+1", "above_valence_band_eV": 0.1, "below_conduction_band_eV": 2.07}, {"charges": "+1/0", "above_valence_band_eV": 0.38, "below_conduction_band_eV": 1.79}]}, "ground_state": {"method": "r²SCAN+rVV10", "program": "our DFT code", "energy_above_hull_meV_per_atom": 7, "magnetic_order": "none"}, "notes_on_the_results": {"notes": ["As the Fermi level rises through the gap, the defect's charge goes from +2 to +1, then 0. (+2/+1) lies 0.10 eV above the valence-band top and 2.07 eV below the conduction-band bottom. (+1/0) lies 0.38 eV above the valence-band top and 1.79 eV below the conduction-band bottom. No negative state was found to be stable in the gap (though the crossing (0/−2) lies only 0.20 eV inside the conduction band).", "Counting from the valence-band top, the study from r²SCAN+rVV10's energies, in the same gap, has (+2/+1) at 0.06 eV; (+1/0) at 0.47 eV.", "At a charge of 0, it has 1 Se at 2.43 Å, 1 Mg at 2.70 Å and 2 Y at 2.80 to 2.91 Å, and one Se atom has moved 1.3 Å away from it. At a charge of +1, with one unpaired electron and 56% of the atoms' spin on two Se, it has 1 Se at 2.38 Å, 1 Mg at 2.77 Å and 1 Y at 2.88 Å, and one Se atom has moved 1.3 Å away from it. At a charge of +2, it has 2 Se at 2.37 to 2.66 Å, and one Se atom has moved 1.1 Å away from it.", "That near the valence-band top, and at so high a charge, (+2/+1) may not lie in the gap at all, given the error of the correction for the cell's size."]}, "run_times": {"this_property": ["Our DFT code, r²SCAN single point, 2 runs (14 atoms): 11 s (3×3×3 k-mesh) and 12 s (5×5×5 k-mesh) on 4 vCPUs (AMD EPYC).", "Our DFT code, r²SCAN single point with band energies, 3 runs (14 atoms): from 8 s (3×3×3 k-mesh, bands at 2 k-points) to 14 s (3×3×3 k-mesh, bands at 22 k-points) on 4 vCPUs (AMD EPYC), summing to 35 s.", "Our DFT code, HSE06 single point (14 atoms, 3×3×3 k-mesh): 29 s on 16 vCPUs (AMD EPYC).", "Our DFT code, r²SCAN DFPT Γ-point phonons, permittivity and Born charges with their ground state (14 atoms, 4×4×4 k-mesh, further k-points of its own for the field's response): 64 s on 16 vCPUs (AMD EPYC).", "pydefect, finite-size charge corrections, 28 runs: 2 to 4 s each on 4 vCPUs, summing to 67 s.", "Its runs, timed or not, include those on the perfect crystal, and the semilocal search for the defect's structures."]}}